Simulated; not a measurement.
{"formula": "K4(CO3)2·3H2O", "space_group": "C2/c", "property": "spin–orbit splittings at the band edges", "method": {"name": "r²SCAN with spin–orbit coupling", "program": "dft", "known_error": "In our tests on 11 semiconductors with no atom heavier than tellurium, r²SCAN's split-off energies were typically 5% under the measured ones (in Carrier and Wei, arXiv:cond-mat/0403409), while its gaps are usually too narrow, and its spin splittings have had only one test against measurement (Sakano et al., arXiv:1205.3005)."}, "notes": ["The bands, and so the gap, were made self-consistent with spin–orbit coupling, with no atom moved.", "The crystal has an inversion, which with time reversal keeps every level twofold, so no band's spins are split.", "Coordinates of k are in the reciprocal axes of the conventional cell.", "The remaining notes are on the crystal's structure and ground state.", "The gap in r²SCAN+rVV10 is typically 20 to 30% too narrow, by our tests."], "values": {"r²SCAN_gap_without_the_coupling_eV": 4.97, "r²SCAN_gap_with_the_coupling_eV": 4.97, "valence_top_at": "zone-boundary point k = (0, 1, 0)", "conduction_bottom_at": "Γ", "valence_spin_splitting_meV": 0, "valence_spin_splitting_coefficient_α_eV_Å": 0, "conduction_spin_splitting_meV": 0, "conduction_spin_splitting_coefficient_α_eV_Å": 0}, "structure": {"cell": {"a": 11.743, "b": 13.552, "c": 7.032, "beta": 120.51}, "sites": [["K", "4e", 0, 0.1135, 0.25], ["K", "4e", 0, 0.8159, 0.25], ["K", "8f", 0.1448, 0.3506, 0.5434], ["H", "8f", 0.0689, 0.453, 0.8481], ["H", "8f", 0.1771, 0.0275, 0.6287], ["H", "8f", 0.2128, 0.0721, 0.0478], ["C", "8f", 0.1913, 0.3249, 0.1509], ["O", "4e", 0, 0.4998, 0.25], ["O", "8f", 0.1047, 0.2693, 0.1546], ["O", "8f", 0.1478, 0.041, 0.08], ["O", "8f", 0.1748, 0.3566, 0.9643], ["O", "8f", 0.2033, 0.1506, 0.6663]], "relaxed_in": "r²SCAN+rVV10", "starting_structure": "a measured one from the Crystallography Open Database"}, "ground_state": {"method": "r²SCAN+rVV10", "program": "dft", "energy_above_hull_meV_per_atom": 0, "magnetic_order": "none"}, "notes_on_the_results": {"notes": ["Without the coupling, neither edge is a threefold level that lies clear of the other bands, so no split-off energy is given."]}, "run_times": {"this_property": ["r²SCAN single point (42 atoms, 24 k-points): 16 s on 4 vCPUs (AMD EPYC).", "r²SCAN single point (42 atoms, 90 k-points): 14 s on 16 vCPUs (AMD EPYC).", "r²SCAN single point with band energies, 2 runs (42 atoms, 24 k-points): 10 s (bands at 10 k-points) and 18 s (bands at 67 k-points) on 16 vCPUs (AMD EPYC).", "r²SCAN+SOC single point with band energies (42 atoms, 24 k-points, with a search for the band edges over many further k-points): 29 s on 16 vCPUs (AMD EPYC).", "Together these used 20 vCPU-minutes."]}}